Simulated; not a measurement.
{"film": "TaN", "face": "ε-TaN(10-11)", "precursor": "Ta((CH3)3CN)(N(CH3)2)3", "co_reactants": ["N2H4"], "about": "A calculated cycle of thermal atomic layer deposition (ALD), in growth on one face of the film itself, so it says nothing of nucleation on another material. Its values are calculated, and use a measurement only where they say so. The precursor and the process may never have been tried, and volatility wasn't calculated. * marks an adsorbed species, (g) a gas and (s) a solid. Formulas show which atoms are joined, and no multiple bonds.", "caveat": "In rev-vdW-DF2's tests of this slab with Cl, CO and an adatom, a finer k-mesh than the energies' moved an energy of adsorption by up to 0.02 eV (0.7%), a wider cell (where the site was the same) by 0.006 eV (0.3%), and more held layers by 0.03 eV (1.1%), where the percentages are of those energies' mean size. Vibrations are taken on a rigid slab, so by the reduced mass the stretch of a bond to one of its N, other than H's, can be a quarter or more too low. The film is taken to be this form of the crystal, though it may grow in another, or be amorphous.", "series": ["Thermal ALD on ε-TaN(10-11) with N2H4, in which the metal's precursor changes", "Thermal ALD on ε-TaN(10-11) from Ta((CH3)3CN)(N(CH3)2)3, in which the co-reactant changes", "Thermal ALD from Ta((CH3)3CN)(N(CH3)2)3 and N2H4, in which the film or its face changes"], "conditions": "Ta((CH3)3CN)(N(CH3)2)3 at 10 Pa for 2 s, then N2H4 at 100 Pa for 10 s, each followed by 5 s in vacuum.", "method": {"slab": "The slab was cut from the crystal at rev-vdW-DF2's lattice (a = 5.210, c = 2.913 Å), and is 9.2 Å thick, with its lowest 58% of atoms held and N outermost. In rev-vdW-DF2 it had the lowest surface energy of 12 endings with the film's own formula, of 4 low-index faces that aren't polar, each in its smallest cell.", "dft": "Plane-wave PAW DFT in our DFT code. Each adsorbed fragment and each step was calculated alone on a slab about 11 to 14 Å wide. Learned potentials proposed poses and paths, and rev-vdW-DF2 gave the structures and the adsorbates' harmonic vibrations. r²SCAN+rVV10, optB88-vdW and RPBE are single points on those. optB88-vdW is close kin to rev-vdW-DF2, so their agreement shows little. RPBE has no dispersion, and can leave a molecule unbound on those structures, which acts as a false barrier to its landing, so its kinetics means little for bulky precursors.", "network": "The steps were listed by rule: the loss of each ligand, the scissions of small fragments, chosen transfers of H and of ligands, and the ways to volatile products. A step outside that list may be faster. A metal complex or silane that any of our cycles doses is taken only in the pose in which it lands, even where a step makes it on the face. Some have a form that is lower by 0.2 to about 2 eV, so such a step can be far too slow. A larger ligand breaks down only by the one or two routes that a rough search with the learned potential PET-MAD found easiest, and takes H in one order. That choice matters: for one Ru precursor, adding other cycles' carbon fragments cut the growth 7 to 600 times, and the precursor's own deposition thousands of times. On a nitride the metal can also take one NH3, or a fragment of it, which may have fewer H as ligands leave. It keeps that while its other ligands leave in one assumed order. The metal and its N then join a nitride as at a kink, bare or with one adsorbed O, or in the further run with one halogen, and nitrides can grow in every run. No N bridges two adsorbed metal atoms, and the slab's own N can be bonded to, but leaves only by way of the solid. An amine or a hydrazine gives the metal N only by breaking on the face. For crowding, species with only N, H and the metal count as a co-reactant's, whichever reactant brought their N.", "rates": "Harmonic transition-state theory, on the adsorbates' own modes less a saddle's lowest, with those under 50 cm⁻¹ raised to that, and ideal gases with their full entropy. There's no tunnelling, and equivalent paths count once. Diffusion and a molecule's landing in its adsorbed state are assumed to have no barrier. An atom joins or leaves a solid, with no barrier, as a bare adatom. On a flat face a lone one usually lies well above the solid, so the last ligand may leave more easily at a real step or island. A metal atom can also do so with one of the face's O, as at a kink, and in a further run with one halogen. Either can give etching, which may or may not be real. Where DFT's layers of a compound film's own elements, or of Al or Zn, gather into islands, atoms also pass straight between those and the solids, which can speed etching as well as growth, though a step's values are a lone adatom's. Other atoms first have to leave theirs.", "simulation": "Our own mean-field rate equations, with 15 sites a nm² and nothing fitted to measurements, ran from the clean face for up to 100 cycles. Residues can go on building up for thousands, so even a growth that isn't marked as still changing may later fall, or stop. By-products never return, one with a metal, Si or B but no C or H leaves no faster than its vapour pressure in that functional allows (where it isn't also a reactant, and the calculated solids and 100 Pa of O2 can make it up; RPBE's is often many powers of ten above the others', and can give false etching), and the face keeps its structure. In a cycle, residues stay on top and block the face, and a solid that their chemical potentials favour is only noted. The precursor was also run by itself, on the steps that all its cycles on this face share, and once more with its metal's carbides, nitrides, oxides and phosphides free to grow and one atomic layer of the film within reach. Any carbon of its own can also become graphite, with no barrier, in a third such run, and in no other. In those three its own O, and its N except on a nitride, are crowded as its other fragments are. No other solid has a surface of its own, so the model can miss the growth of an oxide that ends a real window. The cycles ended sooner only where they repeated exactly, or were very slow to integrate. Any others are marked as still changing if their deposit varied by over 5% plus 0.005 atoms a nm² in the last 30, unless they swing. A swing's mean can depend on the time steps. The metal and each calculated compound of the film's two elements can grow, with no barrier to nucleation or to mixing, though a bare metal atom reaches a compound only through its pure solid, and one atomic layer of the earlier film can react in each cycle, or in the whole of a reactant's run by itself. Many windows rest on that depth. Bare foreign adatoms that are under 1e-20 a site name no solid, unless the face also holds islands of them, or bare carbon chains.", "crowding": "A fragment's binding weakens as in DFT's layers of it, or of one with the same two or more atoms other than H, and steeply beyond the densest, which a small cell can make too sharp for a large ligand. Any other, and NH3, is raised by the layer's spreading pressure times its van der Waals footprint, and if it's volatile by at most its binding. Any attraction in DFT's layers is left out, unless single atoms gather into islands. A gas with a calculated vapour pressure counts as volatile above 1e-4 Pa, a sharp switch that can itself start or stop the growth. Only this cycle's own layers lend their curves, so another cycle on this face may crowd the same fragment differently. A molecule that may lie on top of the layer takes almost no room, so one that evaporates slowly can pile up past a layer. A metal complex's saddle is raised as its reactants are, and any other by the mean of its two sides. There are no hydrogen bonds between unlike species, so NH3 and H2O are hindered too much. In 5678 of our rev-vdW-DF2 calculations of a fragment or a saddle in a layer of another, made after this rule was chosen, the mean rise was 0.52 eV, and 0.80 eV by this rule, whose mean error was 0.50 eV (77% of the rises' mean size). 40% of those layers were of O, CO, Cl or F, and 75% on pure metals. A full layer can jam, since a step's products need their whole size in it, which can give a false lack of growth. Growth can be very sensitive to those sizes: making one residue 7% smaller cut one cycle's a hundredfold, and giving fragments that differ only in H their own sizes, in place of one, moved some onsets by over 200 K, in several functionals alike. The model also assumes that H crowds only H, that bare metal atoms crowd only each other, that a co-reactant's own O, N, halogen, Si, B, Al or Zn species crowd only each other (but for O beside a halide or oxide precursor), and that all the rest crowd each other. In DFT's layers those groups do crowd each other. The assumption stands in for a real layer's defects and for reactions on top of it, so the groups' amounts can add up to more than a real face holds. One further run has a single group. Where a layer was calculated in two cells, and its lone fragment binds more strongly in the wider one than in the narrower, that gain is left out, as is any smaller repulsion."}, "checks_against_measurements": ["This model missed our pass mark against published processes (70% of each outcome right, and temperatures within 50 K, better than guessing their median and 75% in order). So did an earlier version, whose cases guided its changes. It ran at its own doses, on flat faces, and is fitted to no case, but wasn't built blind to any. Growth counted, self-limited or not, at any temperature that the paper tried, unless one foreign solid stayed favoured. The figures are rev-vdW-DF2's. Its new cases are too few for a pass. Of 6 processes that grew the metal, it grew it in 3, but all of those are just old cases with one more dose. In 6 that grew an oxide or a nitride, it grew no metal, but nothing else either. For 7 precursors, its temperatures of decomposition were a mean 219 K from the published ones (42% of the absolute temperature; +162 K with its sign), or 120 K (23%; +40 K) if their carbon can become graphite, against 85 K for guessing their median. Many of the published ones are only upper bounds, and one is disputed. On the old cases, which are no test of the changes, it grew the metal in 19 of the 24 that did (RPBE in 4, and rev-vdW-DF2 in 2 if every adsorbate crowds every other), and wrongly in 3 of the 11 that didn't. It was off by 78 K (16%; +58 K) in 18 lowest reported temperatures of growth, against 47 K for guessing, and by 267 K (50%; +255 K) in 8 of decomposition, or 126 K (24%; +37 K) with graphite, against 86 K. Temperatures outside 50 to 650 °C count as those ends, and without graphite 9 of the 15 precursors didn't decompose below 650 °C. Most of the processes that grew the metal burn the ligands of Ru, Rh or Ir, and none confirms the model's growth from a chloride, or of a silicide or an aluminide.", "The model also missed our pass mark on published processes for Co, Cu, Ni, Pt, W and four nitrides, with no silicide or aluminide among them. They were listed beforehand, but the model was then changed after runs on closely related cycles, and a few weren't calculated. In rev-vdW-DF2 it grew the metal in 13 of 15 that did (7 if every adsorbate crowds every other, and 4 in RPBE), though two of those were only a Cu precursor's own decomposition. The count stayed at 13 until more of nitrogen's steps were added, which made it 14, but that came after these results had been seen, so the gain is no test. It grew the metal in just 2 of 12 more that had been set aside as poorer tests. It grew a conducting nitride in 2 of 10 that did, and only from 450 °C. Of 28 that gave an oxide, another nitride or nothing, it wrongly grew the conductor in 11 (4 with that crowding), and nothing in 14. With O₂ or O₃ as the only co-reactant, all 12 processes of Co, Cu, Ni and W really gave oxides, but it gave the metal in 7. It was off by a mean 122 K (23% of the absolute temperature; +89 K with its sign) in 11 lowest reported temperatures of growth, most of all on the nitrides, against 79 K for guessing their median. In 11 temperatures of decomposition, many only bounds and none on Cu or Ni, it was off by 264 K (51%; +264 K), or 135 K (26%; +84 K) with graphite, against 66 K. Those figures count as 650 °C the 2 that didn't grow below that, and the 7 that didn't decompose (1 with graphite).", "Against the tabulated enthalpies of 26 whole reactions of 12 precursors (halides, carbonyls and RuO₄), for each molecule of precursor, the mean absolute error was 1.57 eV (47% of the mean size) in rev-vdW-DF2, 1.59 (47%) in r²SCAN+rVV10, 1.94 (57%) in optB88-vdW and 1.76 (52%) in RPBE. Every one was too far uphill in every method, so the methods' spread doesn't show this error. VASP repeated three of them in all but RPBE, and was a further 0.05 to 0.36 eV uphill (2% to 13% of the error). In rev-vdW-DF2, 93 differences between them of over 0.3 eV (5.1 on average) were 15% off, and 95% had the right sign. So rev-vdW-DF2 missed our pass mark (0.5 eV and 15%). For 3 that burn two precursors' ligands, the mean absolute error was 5.53 eV (8.9% of the mean size) in rev-vdW-DF2, 4.46 (7.1%) in r²SCAN+rVV10, 5.67 (9.1%) in optB88-vdW and 4.88 (7.8%) in RPBE. So rev-vdW-DF2 missed our pass mark (the same).", "Against 15 barriers of small molecules on Ru, Rh, Ir and NiAl, derived from measurements (three are those of functionals that match molecular beams, one of them RPBE), the mean absolute error was 0.41 eV (46% of the mean size) in rev-vdW-DF2, 0.50 (55%) in r²SCAN+rVV10, 0.35 (39%) in optB88-vdW and 0.16 (18%) in RPBE. On average rev-vdW-DF2 put the 7 from the gas 0.56 eV (77%) too low, the 5 splittings on the surface 0.29 eV (31%) too low and the 3 recombinations 0.28 eV (22%) too high. In rev-vdW-DF2, 29 differences between them of over 0.2 eV (0.87 on average) were 58% off, and 86% had the right sign. So rev-vdW-DF2 missed our pass mark (0.2 eV and 25%, with differences under 50% off and 85% right in sign). RPBE met it. Trends between faces are barely tested. No measured case had a halogen, a precursor or a large ligand, or was on Mo or a silicide.", "Against 9 binding energies of H, O and small molecules on Ru, Rh and Ir, derived from measurements, the mean absolute error was 0.33 eV (29% of the mean size) in rev-vdW-DF2, 0.49 (43%) in r²SCAN+rVV10, 0.33 (29%) in optB88-vdW and 0.29 (25%) in RPBE. In rev-vdW-DF2, all of them were too strong. RPBE's error is mostly that of NH₃ and two alkanes, which it binds too weakly or not at all. In rev-vdW-DF2, 7 differences between them of over 0.2 eV (0.61 on average) were 25% off, and 100% had the right sign. So rev-vdW-DF2 missed our pass mark (0.2 eV and 25%, with differences under 50% off and 85% right in sign). Trends between faces are barely tested. No measured case had a halogen, a precursor or a large ligand, or was on Mo or a compound."], "this_network": {"fragments": 115, "steps": {"with a saddle": 213, "with no saddle on their lowest proposed path": 3, "with an estimated top": 4, "dropped, since a fragment of theirs falls apart by itself": 1, "left out for want of a value": 4}, "layers": 14, "left_out": ["Ta((CH3)3CNH)N* + H* → TaN* + (CH3)3CNH2*", "Ta((CH3)3CN)(N(CH3)2)3* + H* → Ta((CH3)3CN)(N(CH3)2)2* + HN(CH3)2*", "Ta((CH3)3CN)(NH)* → Ta((CH3)3CN)* + NH*", "Ta((CH3)3CN)N* → Ta((CH3)3CN)* + N*"]}, "how_steps_are_given": "Each functional's list is the reaction energy and the barrier (electronic, in eV), and log10 of the rate constant per second at 200, 300 and 400 °C. All are for the bare face, and count from reactants that lie apart, so crowding changes them. A rate is the constant times each reactant's coverage, and a landing's is for one site at its dose's pressure. The bonds and the prefactor are rev-vdW-DF2's, and the prefactor goes with the electronic barrier at 300 °C. The lists of fastest steps rank only scissions, chosen transfers and desorption, and not additions or most other reverse steps, which may be faster.", "cycle": {"simulation": "rev-vdW-DF2's at 450 °C", "outcome": "self-limited growth, with solid C favoured; a dose converts or removes nearly all of the main solid within reach, so the amounts may depend on that assumed depth", "its last cycle's balance for each Ta atom, to two figures, without traces but with side reactions, which an endless supply of gas can make huge": "Ta((CH3)3CN)(N(CH3)2)3(g) + 3.4e+06 N2H4(g) → 0.0052 Ta4N5(s) + 0.017 Ta5N6(s) + 0.89 TaN(s) + CH3C(CH2)CH3(g) + 0.24 C2H2(g) + 3.3 HCN(g) + 6.8e+06 H2(g) + 3.4e+06 N2(g) + 2.2 CH4(g) + 29 NH3(g)", "doubt": "For its gases to leave at 450 °C, the model's crowding has to weaken their binding: C2H2's by at least 1.0 eV. On a real face they may stay, or react in another way.", "route": "One closed route along that cycle's net flows, for one unit of TaN. Others run beside it, so its net reaction needn't be the balance.", "net": {"reaction": "Ta((CH3)3CN)(N(CH3)2)3(g) + 3/2 N2H4(g) → TaN(s) + CH3C(CH2)CH3(g) + 3 HCN(g) + 5 H2(g) + 3/2 N2(g) + 3 CH4(g)", "electronic energy, and free energy at 200, 300 and 400 °C with each gas at 1 bar, in eV": {"rev-vdW-DF2": [3.06, -5.82, -7.31, -8.82], "r²SCAN+rVV10": [3.64, -5.23, -6.73, -8.23], "optB88-vdW": [2.79, -6.08, -7.58, -9.09], "RPBE": [1.59, -7.29, -8.78, -10.29]}, "agreement": "The functionals agree on the sign at 300 °C, where they differ by up to 2.05 eV, or 27% of its mean size."}, "doses": [{"dose": "Ta((CH3)3CN)(N(CH3)2)3", "sum": "Ta((CH3)3CN)(N(CH3)2)3(g) + 3 C2* → TaN(s) + CH3C(CH2)CH3(g) + 3 CH2CC* + 3 HCN(g) + 5 H2(g)", "steps": [{"step": "Ta((CH3)3CN)(N(CH3)2)3(g) → Ta((CH3)3CN)(N(CH3)2)3*", "rev-vdW-DF2": [-4.03, 0.0, 3.6, 3.6, 3.5], "r²SCAN+rVV10": [-4.59, 0.0, 3.6, 3.6, 3.5], "optB88-vdW": [-4.31, 0.0, 3.6, 3.6, 3.5], "RPBE": [-1.04, 0.0, 3.6, 2.1, 1.0]}, {"step": "Ta((CH3)3CN)(N(CH3)2)3* → Ta((CH3)3CN)(N(CH3)2)2* + N(CH3)2*", "rev-vdW-DF2": [-1.96, 0.05, 13.0, 13.0, 13.0], "r²SCAN+rVV10": [-2.07, 0.08, 12.7, 12.8, 12.9], "optB88-vdW": [-1.94, 0.04, 13.0, 13.1, 13.1], "RPBE": [-1.86, 0.0, 13.0, 13.1, 13.1], "bonds_at_the_saddle": "Ta–N 2.89 Å", "log10_prefactor": 13.5}, {"step": "N(CH3)2* → CH3NCH2* + H*", "times": "3", "rev-vdW-DF2": [-1.17, 0.94, 3.9, 5.5, 6.5], "r²SCAN+rVV10": [-1.27, 1.02, 3.2, 4.8, 6.0], "optB88-vdW": [-1.09, 1.0, 3.4, 5.0, 6.1], "RPBE": [-0.79, 1.09, 2.4, 4.2, 5.4], "bonds_at_the_saddle": "C–H 1.78 Å", "log10_prefactor": 13.7}, {"step": "CH3NCH2* → CH3NCH* + H*", "times": "3", "rev-vdW-DF2": [-0.72, 0.47, 8.9, 9.6, 10.1], "r²SCAN+rVV10": [-0.78, 0.53, 8.3, 9.1, 9.7], "optB88-vdW": [-0.72, 0.47, 8.9, 9.6, 10.1], "RPBE": [-0.63, 0.62, 7.4, 8.3, 9.0], "bonds_at_the_saddle": "C–H 1.70 Å", "log10_prefactor": 13.7}, {"step": "CH3NCH* → CH2NCH* + H*", "times": "3", "rev-vdW-DF2": [-0.49, 1.21, 0.9, 2.9, 4.3], "r²SCAN+rVV10": [-0.57, 1.21, 0.9, 2.9, 4.4], "optB88-vdW": [-0.49, 1.29, 0.0, 2.2, 3.7], "RPBE": [-0.3, 1.37, -0.8, 1.5, 3.1], "bonds_at_the_saddle": "C–H 1.44 Å", "log10_prefactor": 13.6}, {"step": "CH2NCH* → CH2NC* + H*", "times": "3", "rev-vdW-DF2": [0.2, 1.22, 1.4, 3.5, 5.0], "r²SCAN+rVV10": [0.31, 1.34, 0.2, 2.5, 4.1], "optB88-vdW": [0.18, 1.21, 1.6, 3.6, 5.1], "RPBE": [0.16, 1.15, 2.3, 4.2, 5.6], "bonds_at_the_saddle": "C–H 1.75 Å", "log10_prefactor": 14.3}, {"step": "CH2NC* → CN* + CH2*", "times": "3", "rev-vdW-DF2": [-0.87, 0.96, 3.8, 5.5, 6.7], "r²SCAN+rVV10": [-0.98, 0.91, 4.3, 5.9, 7.0], "optB88-vdW": [-0.86, 0.91, 4.3, 5.9, 7.1], "RPBE": [-0.82, 1.01, 3.3, 5.1, 6.3], "bonds_at_the_saddle": "N–C 2.11 Å", "log10_prefactor": 13.9}, {"step": "C2* + CH2* → CH2CC*", "times": "3", "rev-vdW-DF2": [0.0, 1.45, -2.7, 0.1, 2.0], "r²SCAN+rVV10": [0.1, 1.51, -3.3, -0.5, 1.5], "optB88-vdW": [0.0, 1.4, -2.2, 0.5, 2.3], "RPBE": [-0.12, 1.35, -1.7, 0.9, 2.7], "bonds_at_the_saddle": "C–C 2.32 Å", "log10_prefactor": 12.8}, {"step": "CN* + H* → HCN*", "times": "3", "rev-vdW-DF2": [0.04, 1.09, 2.1, 4.1, 5.4], "r²SCAN+rVV10": [-0.03, 1.1, 1.9, 3.9, 5.3], "optB88-vdW": [0.06, 1.09, 2.1, 4.0, 5.4], "RPBE": [0.06, 1.11, 1.9, 3.9, 5.3], "bonds_at_the_saddle": "C–H 1.75 Å", "log10_prefactor": 13.6}, {"step": "HCN* → HCN(g)", "times": "3", "rev-vdW-DF2": [3.3, 3.3, -17.3, -11.3, -7.1], "r²SCAN+rVV10": [3.65, 3.65, -21.1, -14.4, -9.7], "optB88-vdW": [3.25, 3.25, -16.8, -10.9, -6.7], "RPBE": [2.44, 2.44, -8.3, -3.8, -0.7], "log10_prefactor": 17.7}, {"step": "2 H* → H2(g)", "times": "5", "note": "No minimum was found for H2*, whose pieces stand for it.", "rev-vdW-DF2": [1.92, 1.92, -4.5, -1.0, 1.4], "r²SCAN+rVV10": [2.09, 2.09, -6.3, -2.5, 0.2], "optB88-vdW": [1.9, 1.9, -4.3, -0.9, 1.6], "RPBE": [1.61, 1.61, -1.2, 1.7, 3.8], "log10_prefactor": 15.9}, {"step": "Ta((CH3)3CN)(N(CH3)2)2N* → Ta((CH3)3CN)(N(CH3)2)N* + N(CH3)2*", "rev-vdW-DF2": [-0.95, 0.3, 7.8, 8.4, 8.8], "r²SCAN+rVV10": [-1.02, 0.31, 7.6, 8.2, 8.6], "optB88-vdW": [-0.84, 0.39, 6.8, 7.6, 8.1], "RPBE": [-0.71, 0.84, 2.1, 3.6, 4.7], "bonds_at_the_saddle": "Ta–N 3.05 Å", "log10_prefactor": 11.0}, {"step": "Ta((CH3)3CN)(N(CH3)2)N* → Ta((CH3)3CN)N* + N(CH3)2*", "rev-vdW-DF2": [0.09, 0.97, 2.5, 4.2, 5.5], "r²SCAN+rVV10": [0.2, 1.06, 1.5, 3.4, 4.8], "optB88-vdW": [0.08, 0.93, 2.9, 4.6, 5.8], "RPBE": [0.0, 0.9, 3.2, 4.8, 6.0], "bonds_at_the_saddle": "Ta–N 2.85 Å", "log10_prefactor": 12.8}, {"step": "Ta((CH3)3CN)N* → TaN* + (CH3)3CN*", "note": "Its lowest proposed path only rose, with no saddle, so the barrier is a lower bound for that path.", "rev-vdW-DF2": [-0.11, 1.17, -0.3, 1.9, 3.4], "r²SCAN+rVV10": [-0.18, 1.31, -1.7, 0.7, 2.4], "optB88-vdW": [-0.24, 1.16, -0.1, 2.0, 3.5], "RPBE": [-0.03, 1.54, -4.2, -1.4, 0.6], "log10_prefactor": 12.2}, {"step": "(CH3)3CN* → CH3C(CH2)(CH3)N* + H*", "rev-vdW-DF2": [-0.48, 1.1, 1.6, 3.4, 4.7], "r²SCAN+rVV10": [-0.53, 1.16, 1.0, 3.0, 4.3], "optB88-vdW": [-0.47, 1.19, 0.6, 2.6, 4.0], "RPBE": [-0.33, 1.22, 0.3, 2.4, 3.8], "bonds_at_the_saddle": "C–H 1.50 Å", "log10_prefactor": 13.1}, {"step": "CH3C(CH2)(CH3)N* → CH3C(CH2)CH3* + N*", "rev-vdW-DF2": [-0.39, 0.71, 6.2, 7.5, 8.4], "r²SCAN+rVV10": [-0.48, 0.76, 5.6, 7.0, 8.0], "optB88-vdW": [-0.35, 0.66, 6.7, 7.9, 8.7], "RPBE": [-0.23, 0.6, 7.3, 8.4, 9.2], "bonds_at_the_saddle": "C–N 2.24 Å", "log10_prefactor": 13.7}, {"step": "Ta((CH3)3CN)(N(CH3)2)2* + N* → Ta((CH3)3CN)(N(CH3)2)2N*", "note": "Its lowest proposed path had no saddle. Any further barrier is the height of a pose on that path over the lowest one.", "rev-vdW-DF2": [0.24, 0.81, 3.6, 5.3, 6.4], "r²SCAN+rVV10": [0.32, 0.91, 2.5, 4.4, 5.6], "optB88-vdW": [0.27, 0.86, 3.1, 4.8, 6.0], "RPBE": [-0.07, 0.94, 2.3, 4.2, 5.5], "log10_prefactor": 12.4}, {"step": "CH3C(CH2)CH3* → CH3C(CH2)CH3(g)", "rev-vdW-DF2": [1.93, 1.93, -2.0, 1.5, 3.9], "r²SCAN+rVV10": [2.23, 2.23, -5.2, -1.2, 1.7], "optB88-vdW": [1.9, 1.9, -1.7, 1.7, 4.1], "RPBE": [0.57, 0.57, 12.5, 13.1, 13.1], "log10_prefactor": 18.4}, {"step": "TaN* → TaN(s), as at a kink, with no saddle by assumption", "reaction_energy_eV": {"rev-vdW-DF2": -1.39, "r²SCAN+rVV10": -1.53, "optB88-vdW": -1.29, "RPBE": -1.14}}]}, {"dose": "N2H4", "sum": "3/2 N2H4(g) + 3 CH2CC* → 3/2 N2(g) + 3 CH4(g) + 3 C2*", "steps": [{"step": "N2H4(g) → N2H4*", "times": "3/2", "rev-vdW-DF2": [-2.03, 0.0, 5.2, 5.1, 5.1], "r²SCAN+rVV10": [-2.23, 0.0, 5.2, 5.1, 5.1], "optB88-vdW": [-2.05, 0.0, 5.2, 5.1, 5.1], "RPBE": [-1.17, 0.0, 5.2, 5.1, 5.1]}, {"step": "CH2CC* → C2* + CH2*", "times": "3", "rev-vdW-DF2": [0.0, 1.44, -1.4, 1.2, 3.0], "r²SCAN+rVV10": [-0.1, 1.41, -1.1, 1.5, 3.3], "optB88-vdW": [0.0, 1.4, -0.9, 1.6, 3.3], "RPBE": [0.12, 1.47, -1.7, 0.9, 2.8], "bonds_at_the_saddle": "C–C 2.32 Å", "log10_prefactor": 13.8}, {"step": "N2H4* → NH2NH* + H*", "times": "3/2", "rev-vdW-DF2": [-1.47, 0.51, 9.4, 10.1, 10.6], "r²SCAN+rVV10": [-1.53, 0.54, 9.2, 9.9, 10.4], "optB88-vdW": [-1.49, 0.53, 9.2, 9.9, 10.4], "RPBE": [-1.29, 0.5, 9.6, 10.3, 10.7], "bonds_at_the_saddle": "N–H 1.31 Å", "log10_prefactor": 14.6}, {"step": "NH2NH* → NH2N* + H*", "times": "3/2", "rev-vdW-DF2": [-0.8, 0.87, 5.4, 6.8, 7.7], "r²SCAN+rVV10": [-0.84, 0.91, 5.0, 6.4, 7.4], "optB88-vdW": [-0.84, 0.89, 5.3, 6.7, 7.6], "RPBE": [-0.87, 0.81, 6.1, 7.3, 8.2], "bonds_at_the_saddle": "N–H 1.39 Å", "log10_prefactor": 14.4}, {"step": "NH2N* → NHN* + H*", "times": "3/2", "rev-vdW-DF2": [-1.22, 0.91, 4.5, 5.9, 6.9], "r²SCAN+rVV10": [-1.33, 0.98, 3.8, 5.3, 6.4], "optB88-vdW": [-1.19, 0.98, 3.8, 5.3, 6.4], "RPBE": [-0.9, 1.05, 3.0, 4.7, 5.9], "bonds_at_the_saddle": "N–H 1.32 Å", "log10_prefactor": 13.9}, {"step": "NHN* → N2* + H*", "times": "3/2", "rev-vdW-DF2": [-0.34, 1.31, 0.3, 2.6, 4.1], "r²SCAN+rVV10": [-0.34, 1.42, -0.8, 1.6, 3.3], "optB88-vdW": [-0.36, 1.37, -0.3, 2.0, 3.7], "RPBE": [-0.32, 1.31, 0.4, 2.6, 4.2], "bonds_at_the_saddle": "N–H 1.41 Å", "log10_prefactor": 14.1}, {"step": "N2* → N2(g)", "times": "3/2", "rev-vdW-DF2": [1.8, 1.8, -2.1, 1.2, 3.4], "r²SCAN+rVV10": [2.04, 2.04, -4.6, -0.9, 1.7], "optB88-vdW": [1.78, 1.78, -1.9, 1.3, 3.6], "RPBE": [0.93, 0.93, 7.2, 8.8, 10.0], "log10_prefactor": 17.0}, {"step": "CH2* + H* → CH3*", "times": "3", "rev-vdW-DF2": [0.65, 1.2, 0.2, 2.4, 4.0], "r²SCAN+rVV10": [0.64, 1.21, 0.0, 2.3, 3.9], "optB88-vdW": [0.59, 1.21, 0.1, 2.4, 4.0], "RPBE": [0.4, 1.12, 1.0, 3.1, 4.6], "bonds_at_the_saddle": "C–H 1.47 Å", "log10_prefactor": 13.0}, {"step": "CH3* + H* → CH4*", "times": "3", "rev-vdW-DF2": [0.82, 1.14, 0.9, 3.0, 4.5], "r²SCAN+rVV10": [0.89, 1.2, 0.2, 2.5, 4.0], "optB88-vdW": [0.85, 1.21, 0.1, 2.4, 4.0], "RPBE": [0.73, 1.13, 1.0, 3.1, 4.6], "bonds_at_the_saddle": "C–H 1.44 Å", "log10_prefactor": 13.0}, {"step": "CH4* → CH4(g)", "times": "3", "rev-vdW-DF2": [0.44, 0.44, 10.2, 10.8, 11.2], "r²SCAN+rVV10": [0.54, 0.54, 9.0, 9.9, 10.4], "optB88-vdW": [0.46, 0.46, 9.9, 10.6, 11.1], "RPBE": [0.02, 0.02, 13.0, 13.1, 13.1], "log10_prefactor": 14.6}]}]}, "competing_reactions": {"fastest_steps_of_each_reactant_and_ligand": {"Ta((CH3)3CN)(N(CH3)2)3*": [{"step": "Ta((CH3)3CN)(N(CH3)2)3* → Ta((CH3)3CN)(N(CH3)2)2* + N(CH3)2*", "values": "as above"}, {"step": "Ta((CH3)3CN)(N(CH3)2)3* → Ta((CH3)3CN)(CH3NCH2)(N(CH3)2)2* + H*", "rev-vdW-DF2": [-0.95, 0.29, 11.6, 11.9, 12.1], "r²SCAN+rVV10": [-1.01, 0.27, 11.9, 12.1, 12.3], "optB88-vdW": [-0.9, 0.38, 10.7, 11.2, 11.5], "RPBE": [-0.85, 0.37, 10.9, 11.3, 11.6], "bonds_at_the_saddle": "C–H 1.43 Å", "log10_prefactor": 14.5}, {"step": "Ta((CH3)3CN)(N(CH3)2)3* → Ta(CH3C(CH2)(CH3)N)(N(CH3)2)3* + H*", "rev-vdW-DF2": [-0.73, 0.43, 9.9, 10.4, 10.7], "r²SCAN+rVV10": [-0.82, 0.35, 10.7, 11.0, 11.2], "optB88-vdW": [-0.75, 0.52, 8.9, 9.5, 10.0], "RPBE": [-0.53, 0.68, 7.2, 8.1, 8.8], "bonds_at_the_saddle": "C–H 1.46 Å", "log10_prefactor": 14.1}, {"step": "Ta((CH3)3CN)(N(CH3)2)3* → Ta((CH3)3CN)(N(CH3)2)3(g)", "rev-vdW-DF2": [4.03, 4.03, -19.0, -11.8, -6.7], "r²SCAN+rVV10": [4.59, 4.59, -25.0, -16.7, -10.9], "optB88-vdW": [4.31, 4.31, -22.0, -14.2, -8.8], "RPBE": [1.04, 1.04, 12.8, 13.1, 13.1], "log10_prefactor": 23.7}], "N2H4*": [{"step": "N2H4* → 2 NH2*", "rev-vdW-DF2": [-3.77, 0.27, 11.2, 11.5, 11.8], "r²SCAN+rVV10": [-4.01, 0.33, 10.5, 11.0, 11.4], "optB88-vdW": [-3.88, 0.24, 11.5, 11.8, 12.1], "RPBE": [-3.75, 0.28, 11.0, 11.5, 11.8], "bonds_at_the_saddle": "N–N 1.72 Å", "log10_prefactor": 13.9}, {"step": "N(CH3)2* + N2H4* → HN(CH3)2* + NH2NH*", "rev-vdW-DF2": [-0.6, 0.34, 10.0, 10.4, 10.8], "r²SCAN+rVV10": [-0.6, 0.39, 9.5, 10.0, 10.4], "optB88-vdW": [-0.58, 0.35, 9.9, 10.3, 10.7], "RPBE": [-0.54, 0.4, 9.4, 9.9, 10.3], "bonds_at_the_saddle": "N–H 1.25 Å, N–H 1.40 Å", "log10_prefactor": 13.5}, {"step": "N2H4* → NH2NH* + H*", "values": "as above"}, {"step": "N2H4* → N2H4(g)", "rev-vdW-DF2": [2.03, 2.03, -3.4, 0.2, 2.7], "r²SCAN+rVV10": [2.23, 2.23, -5.5, -1.5, 1.2], "optB88-vdW": [2.05, 2.05, -3.6, 0.0, 2.5], "RPBE": [1.17, 1.17, 5.8, 7.8, 9.2], "log10_prefactor": 18.1}], "(CH3)3CN*": [{"step": "(CH3)3CN* → CH3C(CH2)(CH3)N* + H*", "values": "as above"}], "N(CH3)2*": [{"step": "N(CH3)2* + N2H4* → HN(CH3)2* + NH2NH*", "values": "as above"}, {"step": "N(CH3)2* → CH3NCH2* + H*", "values": "as above"}]}, "the_precursor_alone": {"about": "One dose and purge of the precursor on the clean face at 400 °C, in rev-vdW-DF2's simulation.", "gases_given_off_less_taken_up_per_nm2": {"H2(g)": 22, "HCN(g)": 9.3, "Ta((CH3)3CN)(N(CH3)2)3(g)": -3.1, "CH3C(CH2)CH3(g)": 3.0}, "left_on_each_nm2": {"CH2CC*": 2.7, "CH*": 1.5, "C2*": 0.14, "H*": 0.11}, "one_of_its_routes": "Ta((CH3)3CN)(N(CH3)2)3(g) → TaN(s) + CH3C(CH2)CH3(g) + CH2CC* + 3 HCN(g) + 7 H2(g)", "steps": [{"step": "Ta((CH3)3CN)(N(CH3)2)3(g) → Ta((CH3)3CN)(N(CH3)2)3*", "values": "as above"}, {"step": "Ta((CH3)3CN)(N(CH3)2)3* → Ta((CH3)3CN)(N(CH3)2)2* + N(CH3)2*", "values": "as above"}, {"step": "Ta((CH3)3CN)(N(CH3)2)2* → Ta((CH3)3CN)(N(CH3)2)* + N(CH3)2*", "rev-vdW-DF2": [-0.06, 0.95, 3.3, 5.1, 6.4], "r²SCAN+rVV10": [0.0, 1.08, 2.0, 4.0, 5.4], "optB88-vdW": [-0.08, 0.93, 3.6, 5.3, 6.5], "RPBE": [-0.22, 0.65, 6.6, 7.8, 8.7], "bonds_at_the_saddle": "Ta–N 3.23 Å", "log10_prefactor": 13.5}, {"step": "Ta((CH3)3CN)(N(CH3)2)* → Ta((CH3)3CN)* + N(CH3)2*", "note": "Its top isn't a converged saddle, but is held where a learned potential's was.", "rev-vdW-DF2": [0.38, 0.6, 7.0, 8.1, 8.8], "r²SCAN+rVV10": [0.4, 0.66, 6.4, 7.6, 8.4], "optB88-vdW": [0.39, 0.67, 6.2, 7.4, 8.3], "RPBE": [0.38, 0.56, 7.5, 8.5, 9.1], "log10_prefactor": 13.4}, {"step": "Ta((CH3)3CN)* → Ta(CH3C(CH2)(CH3)N)* + H*", "rev-vdW-DF2": [-0.99, 0.31, 10.5, 10.9, 11.1], "r²SCAN+rVV10": [-1.06, 0.31, 10.5, 10.9, 11.2], "optB88-vdW": [-0.91, 0.42, 9.3, 9.9, 10.3], "RPBE": [-0.78, 0.49, 8.6, 9.3, 9.8], "bonds_at_the_saddle": "C–H 1.43 Å", "log10_prefactor": 13.6}, {"step": "Ta(CH3C(CH2)(CH3)N)* → Ta* + CH3C(CH2)(CH3)N*", "rev-vdW-DF2": [0.75, 1.16, 0.9, 3.0, 4.4], "r²SCAN+rVV10": [0.86, 1.2, 0.4, 2.6, 4.1], "optB88-vdW": [0.7, 1.14, 1.1, 3.1, 4.6], "RPBE": [0.8, 1.38, -1.5, 1.0, 2.8], "bonds_at_the_saddle": "Ta–N 3.17 Å", "log10_prefactor": 13.2}, {"step": "CH3C(CH2)(CH3)N* → CH3C(CH2)CH3* + N*", "values": "as above"}, {"step": "CH3C(CH2)CH3* → CH3C(CH2)CH3(g)", "values": "as above"}, {"step": "N(CH3)2* → CH3NCH2* + H*", "times": "3", "values": "as above"}, {"step": "CH3NCH2* → CH3NCH* + H*", "times": "3", "values": "as above"}, {"step": "CH3NCH* → CH2NCH* + H*", "times": "3", "values": "as above"}, {"step": "CH2NCH* → CH2NC* + H*", "times": "3", "values": "as above"}, {"step": "CH2NC* → CN* + CH2*", "times": "3", "values": "as above"}, {"step": "CH2* → CH* + H*", "rev-vdW-DF2": [-0.75, 0.37, 9.6, 10.2, 10.6], "r²SCAN+rVV10": [-0.84, 0.37, 9.6, 10.2, 10.6], "optB88-vdW": [-0.77, 0.36, 9.7, 10.3, 10.7], "RPBE": [-0.71, 0.38, 9.5, 10.1, 10.6], "bonds_at_the_saddle": "C–H 1.66 Å", "log10_prefactor": 13.5}, {"step": "CH2* + CH* → CH2CH*", "rev-vdW-DF2": [0.55, 1.72, -5.7, -2.4, -0.1], "r²SCAN+rVV10": [0.57, 1.85, -7.1, -3.6, -1.1], "optB88-vdW": [0.64, 1.67, -5.2, -2.0, 0.2], "RPBE": [0.74, 1.65, -4.9, -1.8, 0.4], "bonds_at_the_saddle": "C–C 2.55 Å", "log10_prefactor": 12.7}, {"step": "CH2CH* → C2H2* + H*", "rev-vdW-DF2": [-0.9, 0.38, 9.9, 10.6, 11.0], "r²SCAN+rVV10": [-0.91, 0.44, 9.3, 10.0, 10.6], "optB88-vdW": [-0.94, 0.33, 10.5, 11.0, 11.4], "RPBE": [-0.94, 0.32, 10.6, 11.1, 11.5], "bonds_at_the_saddle": "C–H 1.74 Å", "log10_prefactor": 13.9}, {"step": "C2H2* → CHC* + H*", "rev-vdW-DF2": [0.04, 1.29, 1.2, 3.3, 4.9], "r²SCAN+rVV10": [0.06, 1.4, 0.0, 2.4, 4.0], "optB88-vdW": [0.06, 1.29, 1.2, 3.3, 4.9], "RPBE": [0.17, 1.41, -0.1, 2.3, 4.0], "bonds_at_the_saddle": "C–H 1.88 Å", "log10_prefactor": 14.7}, {"step": "CHC* → C2* + H*", "rev-vdW-DF2": [-0.42, 0.94, 4.3, 5.9, 7.0], "r²SCAN+rVV10": [-0.46, 0.95, 4.2, 5.8, 6.9], "optB88-vdW": [-0.46, 0.91, 4.6, 6.1, 7.2], "RPBE": [-0.35, 0.98, 3.8, 5.5, 6.7], "bonds_at_the_saddle": "C–H 1.67 Å", "log10_prefactor": 14.1}, {"step": "CN* + H* → HCN*", "times": "3", "values": "as above"}, {"step": "HCN* → HCN(g)", "times": "3", "values": "as above"}, {"step": "C2* + CH2* → CH2CC*", "values": "as above"}, {"step": "2 H* → H2(g)", "times": "7", "values": "as above"}, {"step": "Ta* → Ta(s)", "reaction_energy_eV": {"rev-vdW-DF2": -1.59, "r²SCAN+rVV10": -1.78, "optB88-vdW": -1.56, "RPBE": -1.72}}, {"step": "4/5 Ta(s) + N* → 1/5 Ta4N5(s)", "times": "5/4", "reaction_energy_eV": {"rev-vdW-DF2": -0.67, "r²SCAN+rVV10": -0.7, "optB88-vdW": -0.65, "RPBE": -0.39}}, {"step": "1/3 Ta4N5(s) → 2/3 Ta2N(s) + N*", "times": "3/4", "reaction_energy_eV": {"rev-vdW-DF2": 0.13, "r²SCAN+rVV10": 0.13, "optB88-vdW": 0.16, "RPBE": -0.11}}, {"step": "Ta2N(s) + N* → 2 TaN(s)", "times": "1/2", "reaction_energy_eV": {"rev-vdW-DF2": -0.68, "r²SCAN+rVV10": -0.75, "optB88-vdW": -0.69, "RPBE": -0.36}}]}, "by_thermodynamics": {"about": "Each reactant's most favourable overall reaction by itself or with the film, whatever its rate, among the calculated solids and this network's gases, by rev-vdW-DF2's free energy at 300 °C.", "Ta((CH3)3CN)(N(CH3)2)3": {"reaction": "14 TaN(s) + Ta((CH3)3CN)(N(CH3)2)3(g) → 3 Ta5N6(s) + 13/4 C(s) + 27/4 CH4(g)", "electronic energy, and free energy at 200, 300 and 400 °C with each gas at 1 bar, in eV": {"rev-vdW-DF2": [-6.38, -10.65, -11.39, -12.12], "r²SCAN+rVV10": [-6.6, -10.87, -11.61, -12.34], "optB88-vdW": [-6.59, -10.86, -11.6, -12.33], "RPBE": [-5.68, -9.94, -10.69, -11.41]}, "agreement": "The functionals agree on the sign at 300 °C, where they differ by up to 0.92 eV, or 8% of its mean size."}, "N2H4": {"reaction": "10 TaN(s) + N2H4(g) → 2 Ta5N6(s) + 2 H2(g)", "electronic energy, and free energy at 200, 300 and 400 °C with each gas at 1 bar, in eV": {"rev-vdW-DF2": [-1.92, -3.01, -3.12, -3.24], "r²SCAN+rVV10": [-1.81, -2.9, -3.02, -3.14], "optB88-vdW": [-2.19, -3.28, -3.4, -3.52], "RPBE": [-1.18, -2.27, -2.39, -2.51]}, "agreement": "The functionals agree on the sign at 300 °C, where they differ by up to 1.01 eV, or 34% of its mean size."}}, "decomposition_in_the_gas": {"method": "Single points in Gaussian bases in our DFT code, on PBE0-D3(BJ) structures, for the single steps that a search with the learned potential OrbMol-v2 found likeliest. Saddles have transition-state theory's rates, and bonds that break without one a ceiling, from rejoining at every collision. The rates are for 10 Pa of the vapour in 100 Pa of N2, and are forward ones alone, so less is lost where the products rejoin. Surfaces, chains and routes of several steps aren't counted, and can be far faster. Against 5 measured rates of silanes' and aluminium alkyls' eliminations at high pressure, the rates were off by a mean factor of 18.1 in ωB97M-V, 19.8 in PBE0-D3(BJ) and 86.0 in r²SCAN-D4. As free-energy barriers, in ωB97M-V, 8 differences between them of over 0.2 eV (0.68 on average) were 29% off, and 100% had the right sign. So ωB97M-V missed our pass mark (tenfold, with differences under 50% off and 85% right in sign). No transition metal's rate was checked, nor the slowing at low pressure. These rates aren't in the simulation.", "Ta((CH3)3CN)(N(CH3)2)3": {"fastest_at_400_°C": "Ta((CH3)3CN)(N(CH3)2)3 → Ta((CH3)3CN)(CH3NCH2)(N(CH3)2) + HN(CH3)2", "log10 of a ceiling on the calculated channels' forward rate per second at 200, 300 and 400 °C": {"ωB97M-V": [-7.6, -3.8, -0.8], "PBE0-D3(BJ)": [-8.4, -4.2, -0.8], "r²SCAN-D4": [-7.3, -3.5, -0.3], "ωB97M(2)": [-7.4, -3.7, -0.9]}}, "N2H4": {"fastest_at_400_°C": "N2H4 → 2 NH2", "doubts": ["The total lacks N2H4 → NHNH + H2, which has no rate but may be faster."], "log10 of a ceiling on the calculated channels' forward rate per second at 200, 300 and 400 °C": {"ωB97M-V": [-16.7, -11.6, -8.0], "PBE0-D3(BJ)": [-16.1, -11.1, -7.6], "r²SCAN-D4": [-13.5, -9.0, -5.9], "ωB97M(2)": [-16.8, -11.7, -8.1], "CCSD(T)": [-15.6, -10.7, -7.3]}}}}, "simulated_growth": {"about": "Simulated every 25 °C. Growth is the metal's atoms a nm² in the last cycle, and counts from 0.15. It's unlimited, as in chemical vapour deposition, if it's over 30 or if a dose of the precursor by itself still deposits over a quarter as much after 200 to 1,900 s of it, on the shared steps, which lack any traps or routes that this cycle's add. That deposit may then still be changing, by tenfold or more. What one reactant deposits otherwise is named at about that share, and etching is a net loss of the metal. Such rates assume an endless supply of gas. Self-limited growth needn't be saturated, since the cycle may clear the residues that stop a reactant by itself. A window is where growth is self-limited, the metal's share of the deposit is within 9 at.% of the film's, the precursor doesn't go on depositing with its residues, and no foreign solid is named. One is named only if it's favoured at the end of every dose (in unlimited growth, of the precursor's), among the elements and the incomplete set of compounds, nearly all binary, that were calculated. The face also has to hold over one atom a nm² of each of its foreign elements, even if only in whole ligands, so a solid may be favoured within a window too. Of several, the one that gains most for each of its atoms is named, though another may be more stable. Where the cycles swing, and no solid passes that test in all of them, one that passes it in over half of them is named. All four functionals put every checked deposition from a halide, a carbonyl or RuO4 too far uphill, by about half of its enthalpy's mean size, so a lack of growth, or etching, may be false even where they agree.", "doubt": "On a nitride the model has only some of the states through which a real cycle may run, and the metal has to lose its halogens and organic ligands before it joins the film. That can decide the outcome, so a lack of growth may be false. At 500 °C in RPBE the deposit has over 1.25 N for each Ta, so it's partly or wholly a higher nitride, though within 9 at.% of TaN. The precursor's carbon has no sink in the model's main runs, so any that stays shuts the face, and limits the growth by assumption. A lack of deposition by the precursor alone, or a window's upper end, is therefore no sign that it's stable. In the other limit, if its carbon can also become graphite with no barrier, which may be too easy, the precursor alone first goes on depositing at 275 °C in rev-vdW-DF2. Only bare C atoms and chains become graphite, so any other fragments can jam the face, and delay that by over 100 K. In rev-vdW-DF2 at 225 to 250 and 300 to 400 °C a dose converts or removes nearly all of the main solid in the one layer within reach, so with a deeper reach it might go on.", "rev-vdW-DF2": {"outcomes": {"50 to 150 °C": "no growth of TaN", "175 to 200 °C": "no growth of TaN, with solid C favoured", "225 to 250 °C": "no growth of TaN, with solid C favoured; a dose converts or removes nearly all of the main solid within reach, so the amounts may depend on that assumed depth", "275 °C": "no growth of TaN, with solid C favoured", "300 to 425 °C": "no growth of TaN, with solid C favoured; a dose converts or removes nearly all of the main solid within reach, so the amounts may depend on that assumed depth", "450 to 500 °C": "self-limited growth, with solid C favoured; a dose converts or removes nearly all of the main solid within reach, so the amounts may depend on that assumed depth", "525 to 650 °C": "self-limited growth; a dose converts or removes nearly all of the main solid within reach, so the amounts may depend on that assumed depth"}, "°C": [100, 150, 200, 250, 300, 350, 400], "Ta in a cycle": [0, 0, 0, 0.021, 0, 0, 0.04], "N in a cycle": [0, 0, 0.0052, 0.025, 0.0051, 0.005, 0.045], "Ta from the precursor alone, with no sink for its carbon": [0, 0, 0.017, 0.0099, 0, 0, 0], "Ta from the precursor alone, if its residues can form solids, and its carbon graphite, with no barrier": [0, 0, 0.017, 0.039, 1.2, 2.5, 5.4], "still_changing_in_the_last_cycle": "250 °C", "earlier_cycles_that_did_grow_where_the_last_doesn't,_if_ten_or_more": {"275 °C": 10}, "where_the_layer_swings_from_cycle_to_cycle_so_that_the_last_ones'_mean_is_given": "475 to 500 °C", "C left in broken ligands by its first dose": [5.9, 6.2, 6.6, 6.3, 7.5, 8.7, 9.9], "at_400_°C_where_the_cycles_give_no_growth": {"left_on_each_nm2": {"CH2CC*": 4.9, "N*": 3.6, "C2*": 0.093, "H*": 0.065}, "most_limiting_step": "CH3* + H* → CH4*, in the dose and purge of N2H4. Its barrier on the bare face is 1.14 eV. Made ten times faster both ways, it raises the growth a few cycles later from 0.04 to 0.14, the most of 44 tried that pile up no residue. Over the last 20 of 200 more cycles the mean growth is 0.14 with that haste, and 0.04 without."}}, "r²SCAN+rVV10": {"outcomes": {"50 to 175 °C": "no growth of TaN", "200 to 425 °C": "no growth of TaN, with solid C favoured", "450 °C": "no growth of TaN, with solid C favoured; a dose converts or removes nearly all of the main solid within reach, so the amounts may depend on that assumed depth", "475 to 550 °C": "self-limited growth, with solid C favoured; a dose converts or removes nearly all of the main solid within reach, so the amounts may depend on that assumed depth", "575 to 650 °C": "self-limited growth; a dose converts or removes nearly all of the main solid within reach, so the amounts may depend on that assumed depth"}, "°C": [100, 150, 200, 250, 300, 350, 400], "Ta in a cycle": [0, 0, 0, 0.0052, 0.03, 0.013, 0.017], "N in a cycle": [0, 0, 0.01, 0.008, 0.047, 0.021, 0.025], "Ta from the precursor alone, with no sink for its carbon": [0, 0, 0, 0.029, 0.019, 0, 0], "Ta from the precursor alone, if its residues can form solids, and its carbon graphite, with no barrier": [0, 0, 0, 0.029, 0.072, 1.7, 5.1], "still_changing_in_the_last_cycle": "300 to 350 °C", "earlier_cycles_that_did_grow_where_the_last_doesn't,_if_ten_or_more": {"300 °C": 18, "325 °C": 12}, "C left in broken ligands by its first dose": [3.0, 6.5, 6.8, 6.9, 5.7, 8.5, 12], "at_400_°C_where_the_cycles_give_no_growth": {"left_on_each_nm2": {"CH2CC*": 5.0, "N*": 3.6, "H*": 0.78}, "most_limiting_step": "CH3* + H* → CH4*, in the dose and purge of N2H4. Its barrier on the bare face is 1.20 eV. Made ten times faster both ways, it raises the growth a few cycles later from 0.017 to 0.057, the most of 39 tried that pile up no residue. Over the last 20 of 200 more cycles the mean growth is 0.059 with that haste, and 0.017 without."}}, "optB88-vdW": {"outcomes": {"50 to 150 °C": "no growth of TaN", "175 to 400 °C": "no growth of TaN, with solid C favoured", "425 to 450 °C": "no growth of TaN, with solid C favoured; a dose converts or removes nearly all of the main solid within reach, so the amounts may depend on that assumed depth", "475 to 525 °C": "self-limited growth, with solid C favoured; a dose converts or removes nearly all of the main solid within reach, so the amounts may depend on that assumed depth", "550 to 650 °C": "self-limited growth; a dose converts or removes nearly all of the main solid within reach, so the amounts may depend on that assumed depth"}, "°C": [100, 150, 200, 250, 300, 350, 400], "Ta in a cycle": [0, 0, 0, 0.0072, 0, 0, 0.013], "N in a cycle": [0, 0, 0.0065, 0.012, 0, 0, 0.019], "Ta from the precursor alone, with no sink for its carbon": [0.0067, 0, 0.016, 0.024, 0, 0, 0], "Ta from the precursor alone, if its residues can form solids, and its carbon graphite, with no barrier": [0.0067, 0, 0.016, 0.15, 2.5, 12, 32], "still_changing_in_the_last_cycle": "225 to 250 °C", "earlier_cycles_that_did_grow_where_the_last_doesn't,_if_ten_or_more": {"250 °C": 13}, "C left in broken ligands by its first dose": [4.8, 6.3, 6.9, 5.2, 9.9, 14, 14], "at_400_°C_where_the_cycles_give_no_growth": {"left_on_each_nm2": {"CH2CC*": 5.0, "N*": 3.6}, "most_limiting_step": "CH3* + H* → CH4*, in the dose and purge of N2H4. Its barrier on the bare face is 1.21 eV. Made ten times faster both ways, it raises the growth a few cycles later from 0.013 to 0.044, the most of 44 tried that pile up no residue. Over the last 20 of 200 more cycles the mean growth is 0.044 with that haste, and 0.013 without."}}, "RPBE": {"outcomes": {"50 to 75 °C": "no growth of TaN", "100 to 450 °C": "no growth of TaN, with solid C favoured", "475 °C": "self-limited growth, off the film's composition", "500 °C": "self-limited growth", "525 °C": "self-limited growth; a dose converts or removes nearly all of the main solid within reach, so the amounts may depend on that assumed depth", "550 to 650 °C": "no growth of TaN; a dose converts or removes nearly all of the main solid within reach, so the amounts may depend on that assumed depth"}, "°C": [100, 150, 200, 250, 300, 350, 400], "Ta in a cycle": [0, 0, 0, 0, 0, 0, 0.026], "N in a cycle": [0, 0.007, 0, 0, 0.0056, 0.0063, 0.042], "Ta from the precursor alone, with no sink for its carbon": [0, 0, 0, 0, 0, 0, 0], "Ta from the precursor alone, if its residues can form solids, and its carbon graphite, with no barrier": [0, 0, 0, 0, 0, 0, 0], "still_changing_in_the_last_cycle": "525 to 575 °C", "C left in broken ligands by its first dose": [3.7, 5.9, 5.9, 2.9, 2.4, 2.4, 2.4], "at_400_°C_where_the_cycles_give_no_growth": {"left_on_each_nm2": {"N*": 3.6, "CH*": 2.3, "CN*": 0.48, "C*": 0.11}, "most_limiting_step": "None was confirmed. Making HCN* → HCN(g) ten times faster both ways raises the growth a few cycles later from 0.026 to 0.045, the most of 36 tried that pile up no residue, but that gain fades. Over the last 20 of 200 more cycles the mean growth is 0.032 with that haste, and 0.026 without. No other step was followed so long."}}, "rev-vdW-DF2, if every adsorbate crowds every other": {"50 to 175 °C": "no growth of TaN", "200 to 475 °C": "no growth of TaN, with solid C favoured", "500 to 575 °C": "self-limited growth, with solid C favoured; a dose converts or removes nearly all of the main solid within reach, so the amounts may depend on that assumed depth", "600 to 650 °C": "self-limited growth; a dose converts or removes nearly all of the main solid within reach, so the amounts may depend on that assumed depth"}}, "one_simulated_cycle": {"about": "Cycle 100 of rev-vdW-DF2's simulation at 450 °C, on each nm². Only the largest amounts are given.", "doses": [{"dose": "Ta((CH3)3CN)(N(CH3)2)3", "gases_given_off_less_taken_up": {"H2(g)": 1.4, "HCN(g)": 0.75, "Ta((CH3)3CN)(N(CH3)2)3(g)": -0.25, "CH3C(CH2)CH3(g)": 0.25, "N2(g)": 0.044}, "left_after_its_purge": {"CH2CC*": 4.6, "N*": 3.6, "C2*": 0.2, "CH*": 0.1}, "change_in_solids": {"TaN(s)": 0.57, "Ta5N6(s)": -0.051}}, {"dose": "N2H4", "gases_given_off_less_taken_up": {"H2(g)": 1700000, "N2H4(g)": -850000, "N2(g)": 850000, "NH3(g)": 7.3, "CH4(g)": 0.54, "HCN(g)": 0.069, "C2H2(g)": 0.06}, "left_after_its_purge": {"CH2CC*": 4.0, "N*": 3.6, "C2*": 0.69}, "change_in_solids": {"TaN(s)": -0.35, "Ta5N6(s)": 0.055}}]}, "simulated_window_up_to_400_°C": {"rev-vdW-DF2": "none", "r²SCAN+rVV10": "none", "optB88-vdW": "none", "RPBE": "none", "agreement": "No functional has one.", "rev-vdW-DF2, if every adsorbate crowds every other": "none", "rev-vdW-DF2, if the steps whose tops weren't found have no barrier": "none"}}